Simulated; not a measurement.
{"formula": "TaPt2Cu2", "space_group": "C2/m", "property": "relaxed structure and formation energy", "method": {"name": "r²SCAN", "program": "our DFT code", "known_error": "On alloys and other crystals with few anions or none in our tests, it missed measured formation enthalpies by 0.05 eV per atom and volumes by 1.5% on average. Its competing phases and elements may have used any of our builds. Put on one zero, their energies agreed within 0.13 meV per atom in nine of ten, but about one magnetic run in fifty ended in another state."}, "notes": ["A learned potential took the relaxation's first steps, and DFT finished it. No distortion of lower symmetry was looked for, except any that an order of spins or orbitals brings, so the crystal may be unstable against one.", "The values with spin–orbit coupling rest on a further run, with no atom moved. All the others leave it out. In our tests on six compounds, our DFT code and VASP differed by 0.01 eV per atom on average in the coupling's effect on the formation energy.", "The hull is built from a list of measured and predicted phases of these elements, in the same method. Most of those were relaxed by a learned potential and then loosely by DFT, which in a few left the potential's cell as it was.", "In our tests the cohesive energies of 22 transition metals missed by 0.4 eV per atom on average, and a compound carries its elements' errors in proportion.", "The states at the Fermi level are averaged over about 0.1 eV.", "The formation energy is relative to bcc Ta, fcc Pt and fcc Cu.", "Our list of phases has no other structure of this formula, so none was compared."], "values": {"formation_energy_eV_per_atom": -0.451, "energy_above_hull_meV_per_atom": 63, "cohesive_energy_eV_per_atom": 5.87, "band_gap_eV": 0.0, "states_at_fermi_level_per_eV_per_atom": 0.24, "unenhanced_sommerfeld_coefficient_mJ_per_K2_per_mol_of_atoms": 0.56, "density_g_per_cm3": 16.27, "volume_Å3_per_atom": 14.25, "magnetic_order": "none", "formation_energy_with_spin_orbit_eV_per_atom": -0.44, "band_gap_with_spin_orbit_eV": 0.0, "states_at_fermi_level_with_spin_orbit_per_eV_per_atom": 0.24, "dimensions_of_bonding": 3, "is_polar": false, "nearest_neighbours_Å": {"Cu–Cu": 2.63, "Ta–Pt": 2.66}, "neighbours": {"Ta": "6 Pt (4 at 2.66 and 2 at 2.80 Å) and 6 Cu (2 at 2.69 and 4 at 2.76 Å) [cuboctahedron]", "Pt": "3 Ta (2 at 2.66 and 1 at 2.80 Å), 6 Cu (3 at 2.69, 2 at 2.75 and 1 at 2.78 Å) and 3 Pt (1 at 2.77 and 2 at 2.78 Å) [cuboctahedron]", "Cu": "3 Cu (2 at 2.63 and 1 at 2.76 Å), 6 Pt (3 at 2.69, 2 at 2.75 and 1 at 2.78 Å) and 3 Ta (1 at 2.69 and 2 at 2.76 Å) [cuboctahedron]"}, "shortest_distances_of_other_pairs_Å": {"Ta–Ta": 3.79}, "lowest_mixture_of_other_formulas": [{"formula": "TaPt2Cu", "space_group": "Pmmn", "share_of_atoms": 0.8, "formation_energy_eV_per_atom": -0.642, "structure_is_from": "OQMD"}, {"formula": "Cu", "share_of_atoms": 0.2}], "energy_above_that_mixture_meV_per_atom": 63}, "structure": {"cell": {"a": 8.591, "b": 3.79, "c": 6.048, "beta": 133.65}, "sites": [["Ta", "2a", 0, 0, 0], ["Pt", "4i", 0.4068, 0, 0.201], ["Cu", "4i", 0.1975, 0, 0.5898]], "relaxed_in": "r²SCAN", "before_relaxation": {"source": "a calculated one from the Alexandria database", "space_group": "C2/m", "cell": {"a": 8.677, "b": 3.821, "c": 6.112, "beta": 133.71}, "sites": [["Ta", "2a", 0, 0, 0], ["Pt", "4i", 0.4066, 0, 0.2007], ["Cu", "4i", 0.1978, 0, 0.5902]]}}, "notes_on_the_results": {"notes": ["No lower state came from starting with parallel spins."]}, "run_times": {"relaxation_and_ground_state": ["The learned potential PET-MAD, first guess at the structure, which DFT may not use (5 atoms): 11 s on 4 vCPUs (Intel Xeon).", "Our DFT code, r²SCAN single point, 5 runs (5 atoms): from 10 s (486 k-points, light settings) to 22 s (1,296 k-points) on 4 vCPUs (AMD EPYC), summing to 71 s.", "Our DFT code, r²SCAN relaxation, 2 runs (5 atoms): 10 s (576 k-points, 6 steps) and 16 s (1,296 k-points, 4 steps) on 16 vCPUs (AMD EPYC).", "Our DFT code, r²SCAN single point with band energies (5 atoms, 672 k-points, bands at 807 k-points): 10 s on 16 vCPUs (AMD EPYC).", "Our DFT code, r²SCAN single point with density of states (5 atoms, 300 k-points, 2,400-point k-mesh for the density of states): 8 s on 16 vCPUs (AMD EPYC).", "Our DFT code, r²SCAN+SOC single point with density of states (5 atoms, 300 k-points, 2,400-point k-mesh for the density of states): 30 s on 16 vCPUs (AMD EPYC).", "Together these used 25 vCPU-minutes."]}}